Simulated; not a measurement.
{"formula": "BaRh2B2", "space_group": "I4/mmm", "property": "shifts of the vibrations at Γ with pressure", "method": {"name": "harmonic modes at Γ, from force constants by perturbation theory in r²SCAN, in cells with 2% less and more volume, with the shape and atoms relaxed", "program": "The DFT code, with our own scripts for the modes and their slopes", "known_error": "In our only test on a metal, Sb, the slope was nearly twice the measured one, while in 14 insulators without moments, half of 62 measured slopes, all under 10 cm⁻¹ per GPa, were met within 0.4."}, "notes": ["A Grüneisen parameter is −d ln ν/d ln V, and a slope is that times the frequency over the bulk modulus, both at zero pressure and 0 K.", "In our tests, two codes' Grüneisen parameters differed by up to 0.15 for lines above 170 cm⁻¹, and mostly by up to 0.4 for those from 90 to 150, and none under 90 was compared. For a line near 90 cm⁻¹ that pressure softens fast, they were −5.9 and −4.4.", "In our tests on 20 non-magnetic metals in r²SCAN, 1.5 times the k-points along each axis changed the highest line's Grüneisen parameter by 3% or less in 18, and by 10 and 14% in the other two.", "The k-points can move a metal's low modes far: in our tests a denser mesh raised one by half in one metal, and made a large imaginary one real in another."], "caution": "Some of these results are doubtful; see the notes after them.", "structure": {"cell": {"a": 3.909, "c": 11.441}, "sites": [["Ba", "2a", 0, 0, 0], ["Rh", "4d", 0, 0.5, 0.25], ["B", "4e", 0, 0, 0.3172]], "relaxed_in": "r²SCAN", "starting_structure": "a measured one from the Crystallography Open Database"}, "values": {"highest_mode_slope_cm-1_per_GPa": 5.2, "highest_mode_gruneisen_parameter": 0.89, "least_gruneisen_parameter_of_modes_from_50_cm-1": 0.63, "modes": [{"frequency_cm-1": 79, "symmetry": "Eu", "allowed_in": "infrared", "gruneisen_parameter": 2.5, "slope_cm-1_per_GPa": 2.1, "kinetic_energy_and_motion": "Ba 62%, Rh 35%"}, {"frequency_cm-1": 121, "symmetry": "A2u", "allowed_in": "infrared", "gruneisen_parameter": 3.0, "slope_cm-1_per_GPa": 4.0, "kinetic_energy_and_motion": "Ba 62%, Rh 35%"}, {"frequency_cm-1": 164, "symmetry": "B1g", "allowed_in": "Raman", "gruneisen_parameter": 0.9, "slope_cm-1_per_GPa": 1.7, "kinetic_energy_and_motion": "Rh 100%"}, {"frequency_cm-1": 265, "symmetry": "Eg", "allowed_in": "Raman", "gruneisen_parameter": 0.76, "slope_cm-1_per_GPa": 2.2, "kinetic_energy_and_motion": "Rh 96%"}, {"frequency_cm-1": 401, "symmetry": "A2u", "allowed_in": "infrared", "gruneisen_parameter": 1.26, "slope_cm-1_per_GPa": 5.5, "kinetic_energy_and_motion": "B 92%"}, {"frequency_cm-1": 484, "symmetry": "Eu", "allowed_in": "infrared", "gruneisen_parameter": 1.1, "slope_cm-1_per_GPa": 5.8, "kinetic_energy_and_motion": "B 92%; stretches Rh–B"}, {"frequency_cm-1": 526, "symmetry": "A1g", "allowed_in": "Raman", "gruneisen_parameter": 0.63, "slope_cm-1_per_GPa": 3.7, "kinetic_energy_and_motion": "B 100%"}, {"frequency_cm-1": 534, "symmetry": "Eg", "allowed_in": "Raman", "gruneisen_parameter": 0.89, "slope_cm-1_per_GPa": 5.2, "kinetic_energy_and_motion": "B 96%; stretches Rh–B"}], "bulk_modulus_GPa": 91, "percent_change_of_axes_for_1_percent_of_volume": {"a": 0.2, "c": 0.6}}, "ground_state": {"method": "r²SCAN", "program": "dft", "energy_above_hull_meV_per_atom": 0, "magnetic_order": "none"}, "notes_on_the_results": {"notes": ["If it's really a metal, free electrons largely hide the infrared lines.", "A separate calculation of its harmonic spectrum, by frozen waves, found no imaginary mode at its own wavevectors.", "The remaining notes are on the crystal's structure and ground state.", "Learned potentials relaxed some other structures of this formula and put them higher, and DFT didn't calculate them, so one may still be lower."]}, "run_times": {"this_property": ["r²SCAN relaxation in a fixed cell, 5 runs (5 atoms, 972 k-points): from 8 s (1 step) to 15 s (3 steps) on 4 vCPUs (AMD EPYC), summing to 53 s.", "r²SCAN DFPT Γ-point phonons with their ground state, 3 runs (5 atoms, 972 k-points): 93 s to 1.8 min each on 16 vCPUs (AMD EPYC), summing to 4.8 min.", "Together these used 81 vCPU-minutes."]}}